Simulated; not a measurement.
{"formula": "Cu6FeSnS8", "space_group": "F-43m", "property": "plasma frequency and Fermi velocity", "method": {"name": "r²SCAN", "program": "The DFT code and BoltzTraP2 26.3.1", "known_error": "In our tests on 28 metals, its plasma frequencies missed the measured ones by 13% in the median and were mostly too high, most of all in the magnets Fe and FeSn, at 1.7 and 2.6 times the measured."}, "notes": ["BoltzTraP2 interpolated the bands from 172 irreducible k-points. The sums over the Fermi surface are at 300 K, without spin–orbit coupling. The plasma frequency is Drude's, unscreened. All electrons are taken to have one mean free path λ, which isn't calculated. Correlations that make electrons heavier are left out.", "These are the figures of the magnetic order that is given, and can change much with that order.", "The remaining notes are on the crystal's structure and ground state.", "Without a U, r²SCAN can turn an insulating sulfide or selenide with moments into a metal, as r²SCAN did GaV₄S₈ in our tests, though most such metals had no gap in HSE06 either.", "r²SCAN can give a metal moments that are too large, or that the real one lacks, and can choose the wrong order."], "values": {"plasma_frequency_eV": 2.35, "rms_fermi_velocity_1e5_m_per_s": 2.73, "resistivity_times_mean_free_path_1e-16_ohm_m2": 29.0, "spin_polarisation_of_current_percent": 96}, "structure": {"cell": {"a": 10.567}, "sites": [["Cu", "24f", 0.2439, 0, 0], ["Fe", "4c", 0.25, 0.25, 0.25], ["Sn", "4d", 0.75, 0.75, 0.75], ["S", "16e", 0.1263, 0.1263, 0.1263], ["S", "16e", 0.6182, 0.6182, 0.6182]], "relaxed_in": "r²SCAN", "starting_structure": "a calculated one, made by putting other elements into a structure from the Materials Project or the Crystallography Open Database and relaxing it with the learned potential PET-OMat"}, "ground_state": {"method": "r²SCAN", "program": "dft", "energy_above_hull_meV_per_atom": 12, "magnetic_order": "ferromagnetic"}, "notes_on_the_results": {"notes": ["The mean plasma frequency is 2.33 eV for the majority spin and 0.31 eV for the minority spin, which add in squares. In these sums the two spins have 0.40 and 0.12 states per eV and atom, with root-mean-square velocities of 3.09 and 0.75 × 10⁵ m/s. With one relaxation time, the current's spin polarisation is 96%, in favour of the majority spin."]}, "run_times": {"this_property": ["r²SCAN single point with band energies, 7 runs (16 atoms, 1,024 k-points, spin-polarised): from 28 s (bands at 20 k-points) to 2.2 min (bands at 320 k-points) on 16 vCPUs (AMD EPYC), summing to 9.3 min.", "BoltzTraP2, band interpolation and Boltzmann transport, 4 runs (16 atoms, 14 bands): from 4 s (20 irreducible k-points) to 8 s (172 irreducible k-points) on 4 vCPUs, summing to 22 s.", "Together these used 2.5 vCPU-hours."]}}